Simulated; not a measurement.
{"formula": "YFe3", "space_group": "R-3m", "property": "magnetocrystalline anisotropy and orbital moments", "method": {"name": "r²SCAN with spin–orbit coupling, in the projected form, by second variation, summed by tetrahedra, without the spins' canting", "program": "dft", "known_error": "On 20 ferromagnetic metals in our tests, given their measured structures and orders, it had the measured easy direction for 16 and the anisotropy constant within a factor of two for 10, but another order can reverse its sign. r²SCAN has no unique form for spins that can tilt. On 60 random magnets with small cells, in the DFT code but with smearing, older PAW data and coarser k-meshes, the spin–orbit part in its multicollinear form, which we trust less, differed from the projected form's by a median of 21%, and had the other sign for 6."}, "notes": ["The anisotropy is for 0 K, and includes the dipolar energy. We haven't tested the orbital moments against measurements.", "An element's sites are numbered as they come in the structure.", "The remaining notes are on the crystal's structure and ground state.", "r²SCAN puts the magnetic metals Cr, Fe and Co too low in energy beside many of their compounds, so one that has been made can seem unstable, most of all where that element is among its competing phases.", "r²SCAN can give a metal moments that are too large, or that the real one lacks, and can choose the wrong order."], "structure": {"cell": {"a": 5.188, "c": 24.366}, "sites": [["Y", "3a", 0, 0, 0], ["Y", "6c", 0, 0, 0.1421], ["Fe", "3b", 0, 0, 0.5], ["Fe", "6c", 0, 0, 0.3325], ["Fe", "18h", 0.1653, 0.8347, 0.4136]], "relaxed_in": "r²SCAN", "starting_structure": "a calculated one from the Materials Project"}, "values": {"anisotropy_constant_MJ_per_m3": -0.43, "anisotropy_energy_meV_per_magnetic_atom": -0.057, "easy_plane_at_right_angles_to": "c", "direction_is_clear_of_the_k_point_error": true, "field_that_turns_it_out_of_the_plane_T": 0.9, "spin_magnetisation_T": 1.21, "orbital_moments_μB": {"spins along c": {"Y1": -0.01, "Y2": -0.007, "Fe1": 0.045, "Fe2": 0.04, "Fe3": 0.047}, "spins along a": {"Y1": -0.008, "Y2": -0.006, "Fe1": 0.047, "Fe2": 0.044, "Fe3": 0.046}}}, "measured": ["Measured: saturation moment per atom 1.31 μB.", "Measured: saturation moment per atom 1.25 μB."], "ground_state": {"method": "r²SCAN", "program": "dft", "energy_above_hull_meV_per_atom": 28, "magnetic_order": "ferrimagnetic"}, "notes_on_the_results": {"notes": ["Spin–orbit coupling is added to the collinear state by second variation. In r²SCAN the spin moments within atomic spheres are Y1 −0.40, Y2 −0.53, Fe1 2.57, Fe2 2.71, Fe3 2.70 μB. The magnetic atoms are taken to be those of Fe1, Fe2 and Fe3.", "The spins lie in the plane at right angles to c. Along c they cost 0.057 meV per magnetic atom more, so K = −0.43 MJ/m³, to within about 0.02 from the k-points and how they are summed.", "In meV per magnetic atom, the energy along a less that along c is made of −0.069 from spin–orbit coupling in second variation with smearing, −0.006 from removing the smearing and +0.018 from the dipolar fields between the atoms (without a sample's shape). Half the change in each element's spin–orbit energy is Y −0.012, Fe −0.057. That splits what two elements cause together equally between them, and would add up to the first part if second order were exact.", "Orbital moments are means over a site's atoms, projected on orthogonalised (Löwdin) atomic orbitals, in second variation, and positive where parallel to the atom's spin.", "As a magnet it has no easy axis, and so no magnetic hardness.", "The dipolar part is summed over the spin density of the run without spin–orbit coupling. It leaves out each atom's field on itself, taking an atom to be all the points that lie nearest to it. With touching spheres as the atoms, it would be +0.019 meV per magnetic atom, in place of +0.018.", "In its projected form, r²SCAN sees the spin density only along the direction that is being tested, so a tilt of the spins away from that direction has no exchange field. Symmetry lets the spins cant when they lie along some of these directions. The projected form leaves out the energy of that canting, which can exceed the whole anisotropy, and reverse its sign.", "The finest k-mesh has 1,568 points. The directions' energies are summed on it by tetrahedra, which have no smearing but converge more slowly with the k-mesh. The density, the spin and orbital moments and the elements' shares have a Gaussian smearing of 0.1 eV. The PAW data and the cutoff, of 561 eV, are the defaults of the DFT code."]}, "run_times": {"this_property": ["r²SCAN single point (12 atoms, 196 k-points, spin-polarised): 33 s on 4 vCPUs (Intel Xeon).", "NumPy and SciPy, dipolar sum over the spin density: 10 s on 4 vCPUs (Intel Xeon).", "r²SCAN single point with force-theorem magnetic anisotropy, continued from the converged state (12 atoms, 196 k-points, 1,568-point k-mesh for the non-self-consistent bands, spin-polarised): 4.7 min on 4 vCPUs (Intel Xeon).", "Together these used 22 vCPU-minutes."]}}